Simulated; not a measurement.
{"formula": "Cs2NaPu3O12", "space_group": "R-3m", "property": "refractive index and optical absorption", "method": {"name": "r²SCAN by independent particles, moved to HSE06's gap, without excitons, local fields, phonons or spin–orbit coupling", "program": "dft", "known_error": "We have no test on magnets, and in our tests on 54 other crystals with direct gaps over 1.2 eV, it missed the refractive index measured below the gap by 3% on average."}, "notes": ["Spin–orbit coupling, which is left out, splits a partly filled f shell, and may change the gap and this spectrum markedly.", "The onsets share the error of HSE06's gap. We have no test on such magnets, and in our tests on four magnetic dioxides of actinides HSE06 missed the measured gap by 0.3 eV on average.", "The remaining notes are on the crystal's structure and ground state.", "A partly filled 5f shell has several states in r²SCAN, and a calculation can end in one that is up to 0.1 eV per atom above the lowest, with another gap and another ranking of the magnetic orders.", "r²SCAN puts the filled 5f levels of plutonium too high and the empty ones too low, so the real gap may be much wider than r²SCAN's, as it was by 1.5 to 2 eV in our tests of three dioxides.", "With spin–orbit coupling a gap in r²SCAN is usually too narrow, so it needn't be nearer the real one than the gap without.", "r²SCAN can choose the wrong magnetic order, or give one to a crystal that really has none."], "caution": "Some of these results are doubtful; see the notes after them.", "values": {"refractive_index_at_long_wavelengths": 2.15, "electronic_permittivity": 4.6, "refractive_index_at_589_nm": 2.32, "refractive_index_at_589_nm_by_polarisation": {"across c": 2.44, "along c": 2.07}, "birefringence_at_long_wavelengths": 0.2, "birefringence_at_589_nm": 0.368, "abbe_number": null, "onset_of_direct_absorption_at_1_per_μm_eV": 2.87, "onset_above_band_gap_eV": 0.43, "onset_of_direct_absorption_at_10_per_μm_eV": 3.02, "direct_absorption_at_589_nm_per_μm": 0, "efficiency_of_an_ideal_solar_cell_0.5_μm_thick_by_direct_absorption_percent": 6.1}, "structure": {"cell": {"a": 7.952, "c": 17.958}, "sites": [["Cs", "6c", 0, 0, 0.3826], ["Na", "3a", 0, 0, 0], ["Pu", "9d", 0.5, 0, 0.5], ["O", "18h", 0.1283, 0.8717, 0.1818], ["O", "18h", 0.1443, 0.8557, 0.9321]], "relaxed_in": "r²SCAN", "starting_structure": "a calculated one from the Alexandria database"}, "ground_state": {"method": "r²SCAN", "program": "dft", "energy_above_hull_meV_per_atom": 28, "magnetic_order": "ferrimagnetic", "kind_of_order_is_decided_in_this_method": false}, "notes_on_the_results": {"notes": ["Every transition is moved up by 1.35 eV, which makes the least direct gap 2.54 eV, as in HSE06. The band gap in HSE06 is 2.44 eV, and without phonons nothing is absorbed between the two.", "The transition across r²SCAN's least direct gap, at Γ, is forbidden or nearly so: its Kane energy 2|p|²/m is under 0.01 eV. The first transition at that point whose mean Kane energy is 1 eV or more lies 1.75 eV higher.", "Direct absorption that is under 1 per μm, but can still matter in a thick piece, begins at the least direct gap of 2.54 eV.", "Some polarisation reaches 1 per μm at 2.85 eV, and at 3.31 eV all of them do, a spread of 0.45 eV. By axis, it is first reached at 2.86 eV across c and 3.30 eV along c.", "Up to 10 eV, the mean ε₂, smoothed by 0.1 eV, has peaks of 5.3 at 3.4 eV and 3.3 at 6.4 eV.", "The mean index rises by 0.2044 from 656 to 486 nm, for an Abbe number of 6.5, which doesn't count, since the crystal absorbs at or near those wavelengths.", "Sunlight (AM1.5G) offers 7.0 mA/cm² above the band gap of 2.44 eV, of which a film 500 nm thick on a mirror, with no reflection at its front, absorbs 3.1 by direct transitions. With only the radiative loss of a perfect absorber with that gap, a film's efficiency would be 6.1%. That is as uncertain as the absorption near the edge.", "The shift exceeds the gap that it corrects, so the strength of the absorption near the edge is uncertain. Where that absorption is strong, the index is uncertain too, even at long wavelengths. In a magnet one shift for all transitions is crude, and those within an ion's own shell, which colour many such crystals, are missing. With Pu, spin–orbit coupling could lower the edge by anything from almost nothing to about 1.2 eV, and no value from this spectrum is corrected for that. If p, d or f levels of Pu form a band edge, spin–orbit coupling mixes them, which can brighten a weak or forbidden transition, though not one that parity forbids, and can shrink the spread between polarisations. r²SCAN misplaces the f levels of Pu, so the transitions from or to them are unreliable.", "The order of its spins splits polarisations that the given structure makes alike, so the spread of the onsets is unsure, and the birefringence may owe something to that order.", "The remaining notes are on the crystal's structure and ground state.", "The ground state's moments on plutonium are the spins alone, without the orbital moments that spin–orbit coupling brings. The real moments on plutonium, and their order, may be quite different, or they may vanish.", "The magnetic order is undecided, since the lowest states are too close to rank with confidence."]}, "run_times": {"this_property": ["HSE06 single point with band energies, 2 runs (18 atoms, 3×3×3 k-mesh, bands at 5 k-points, spin-polarised): 4.8 to 8.4 min each on 16 vCPUs (Intel Xeon).", "PBEsol+U single point, 2 runs (18 atoms, 2×2×2 k-mesh, spin-polarised): 31 to 38 s each on 4 vCPUs (Intel Xeon).", "PBEsol+U search for the lowest filling of the orbitals (18 atoms, 2×2×2 k-mesh, spin-polarised, light settings): 30 s on 4 vCPUs (Intel Xeon).", "r²SCAN single point with independent-particle optics, 2 runs (18 atoms, 196 k-points, spin-polarised): 2.0 min (1 k-point for the optics, 61 empty bands) and 23 min (101 empty bands, k·p interpolation between the k-points) on 16 vCPUs (Intel Xeon).", "Together these used 10 vCPU-hours."]}}